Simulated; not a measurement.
{"formula": "SrMn3(PO4)3", "space_group": "Imma", "property": "barrier to an ion's migration", "of": {"ion": "Sr", "charge": 2, "mechanism": "vacancy", "path": "the easiest"}, "method": {"name": "r²SCAN+U (U = 1.7 eV on Mn) in a supercell, on paths from nudged elastic bands in the learned potential PET-OMat", "program": "The DFT code, with UPET 0.3.1 and ASE 3.30 for the paths", "known_error": "For doubly charged ions in magnets we have compared only two barriers with measurements, and r²SCAN+U was within the measured range for Co in CoO, and 0.4 eV above it for Ni in NiO, where half of that came from a saddle that ended in a higher electronic state."}, "notes": ["The remaining notes are on the crystal's structure and ground state.", "In our tests on oxides of divalent Mn or Ni, the gap in r²SCAN with a U was mostly too narrow, by up to 1.8 eV.", "r²SCAN+U can choose the wrong magnetic order, or give one to a crystal that really has none."], "values": {"barrier_eV": null}, "structure": {"cell": {"a": 10.303, "b": 13.914, "c": 6.633}, "sites": [["Sr", "4e", 0, 0.25, 0.3948], ["Mn", "4a", 0, 0, 0], ["Mn", "8g", 0.25, 0.6323, 0.25], ["P", "4e", 0, 0.25, 0.9087], ["P", "8g", 0.25, 0.0734, 0.25], ["O", "8h", 0, 0.1604, 0.0411], ["O", "8i", 0.1173, 0.25, 0.7614], ["O", "16j", 0.1387, -0.0006, 0.1983], ["O", "16j", 0.2053, 0.1338, 0.4279]], "relaxed_in": "r²SCAN+U (U = 1.7 eV on Mn)", "starting_structure": "a measured one from the Crystallography Open Database"}, "ground_state": {"method": "r²SCAN+U", "program": "dft", "energy_above_hull_meV_per_atom": 0, "magnetic_order": "antiferromagnetic"}, "notes_on_the_results": {"notes": ["No barrier is given, since with the charge of Sr as a simple ion, the saddle's supercell has no gap left, so either that isn't its charge or the supercell is too small.", "The search ran in the learned potential PET-OMat, in a supercell of 152 atoms that repeats every 12.3 Å, with the crystal's lattice held. The vacancy is made by removing Sr²⁺, against a uniform background charge.", "Energies are counted from the vacancy's lowest form, and the potential's values, with the same correction for the cell's size, are in brackets. Those values and all of the potential's other figures below come from structures that the potential relaxed and DFT didn't. The hop calculated in r²SCAN+U is one of 7.10 Å along ⟨021⟩, with its saddle at 1.60 eV (1.74).", "The potential's own energies, on structures that it relaxed and DFT didn't, give 1.74 eV. Taken as they stand, DFT's give a path along b at 1.60 eV, which includes +0.02 eV for the cell's size, from structures that the potential relaxed and DFT didn't. That figure fails a check, so it may be far off, and doesn't count as a value.", "In the supercell the potential has 1.72 eV for the saddle that limits its own easiest path, and on the same structures, with no atom moved, a second potential, MACE-MPA-0, has 1.43 eV."]}, "run_times": {"this_property": ["The learned potential PET-OMat, relaxations and nudged elastic bands for a vacancy's hops, then single points of the smaller cell in MACE-MPA-0 (151 atoms, at least 4 paths, minima and saddles relaxed again with 303 atoms): 3.7 h on 16 vCPUs (AMD EPYC).", "The learned potential PET-OMat, finite-difference Hessian to precondition DFT's steps, 2 runs (151 atoms): 4.0 to 4.1 min each on 4 vCPUs (AMD EPYC).", "r²SCAN+U single point, 4 runs (151 atoms, 4 k-points, spin-polarised, charged cell): 54 to 77 s each on 16 vCPUs, summing to 4.3 min.", "Together these used 61 vCPU-hours."]}}